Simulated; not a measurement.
{"formula": "Co3Ru", "space_group": "P-6m2", "property": "dilute substitutional solute", "of": {"solute": "Ni"}, "method": {"name": "r²SCAN supercell, relaxed in a fixed cell and corrected for its strain", "program": "dft", "known_error": "In pure non-magnetic metals, plain r²SCAN missed 22 measured heats of solution by 0.13 eV on average and up to 0.5, 32 changes of volume by 0.6 Å³ and up to 3.8, with transition metals' the worst, and 18 bindings with a vacancy by 0.07 eV and up to 0.2, and all three heats at saturation were 0.3 to 0.7 eV too high; no compound was checked; no magnet was checked in this functional."}, "notes": ["Those differ slightly, which adds to the error of any difference between the runs, and can by itself fail a check.", "One atom of Ni took the place of one of Ru or Co in an antiferromagnetic supercell of 104 atoms that repeats every 9.3 Å, and the atoms were relaxed in the fixed cell. Each of three unlike sites was calculated.", "No site between the atoms was calculated. Each relaxation kept its starting symmetry, so a lower form with less would have been missed. Zero-point motion and the entropy of vibrations are left out.", "An element's sites are numbered in the order in which the structure lists them.", "The remaining notes are on the crystal's structure and ground state.", "r²SCAN puts the magnetic metals Cr, Fe and Co too low in energy beside many of their compounds, so one that has been made can seem unstable, most of all where that element is among its competing phases.", "r²SCAN can give a metal moments that are too large, or that the real one lacks, and can choose the wrong order."], "caution": "The crystal's structure or ground state is in some doubt; see the notes after the results.", "structure": {"cell": {"a": 2.574, "c": 8.062}, "sites": [["Co", "1a", 0, 0, 0], ["Co", "2h", "1/3", "2/3", 0.2428], ["Ru", "1b", 0, 0, 0.5]], "relaxed_in": "r²SCAN", "starting_structure": "an ordered model of a disordered alloy, made by putting other elements into a structure from the Materials Project or the Crystallography Open Database and relaxing it with the learned potential PET-OMat"}, "values": {"replaces": "Ru", "heat_of_solution_from_its_element_eV": -0.51, "chemical_potential_of_the_replaced_atom_for_that_heat_from_its_element_eV": 0.0, "heat_of_solution_at_saturation_eV": -0.42, "change_of_volume_Å3_per_solute_atom": -3.6}, "ground_state": {"method": "r²SCAN", "program": "dft", "energy_above_hull_meV_per_atom": 150, "magnetic_order": "antiferromagnetic"}, "notes_on_the_results": {"notes": ["Its heat of solution on Ru is −0.51 eV, counted from ferromagnetic fcc Ni (space group Fm-3m), so dissolving it gives off heat. That is for the growth of the host that favours the solute most, with a chemical potential, counted from the element at 0 K, of 0.00 eV for Ru, in equilibrium with elemental Co. It would be −0.15 eV on Co1 and −0.06 eV on Co2, in the growth that favours each. At saturation the heat on Ru is −0.42 eV, with chemical potentials, counted from the elements at 0 K, of −0.08 eV for Ni and 0.00 eV for Ru, in equilibrium with solid Co₃Ni from the Materials Project. With little or no cost even then, it may dissolve far beyond the dilute limit, or form a compound that isn't listed. The host lies 150 meV per atom above its competing phases, which set the chemical potentials. Its own atoms' are on average that much higher, and one element's may be several times that, which would shift the heats.", "Relaxing moves the nearest atoms: 6 Co by 0.02 Å inwards on average; 6 Ru by 0.03 Å inwards on average. By the cell's stress and the host's bulk modulus, each atom of Ni would shrink the crystal by 3.6 Å³, or 32% of a mean atom's volume. The Ni has next to no moment.", "The remaining notes are on the crystal's structure and ground state.", "Another structure of this formula, one built by analogy with a form of RuIr₃, in space group I4/mmm, lies 11 meV per atom below the crystal."]}, "run_times": {"this_property": ["Choice of a supercell: 2 s on 16 vCPUs (AMD EPYC).", "r²SCAN single point, 7 runs (spin-polarised): from 1.8 min (8 atoms, 2,184 k-points) to 10 min (104 atoms, 18 k-points) on 16 vCPUs, summing to 38 min.", "r²SCAN single point, 3 runs (104 atoms, 168 k-points, spin-polarised): 35 to 66 min each on 32 vCPUs (Intel Xeon), summing to 2.3 h.", "r²SCAN relaxation in a fixed cell, 6 runs (104 atoms, 18 k-points, spin-polarised): from 6.2 min (4 steps) to 12 min (5 steps) on 16 vCPUs (AMD EPYC), summing to 53 min.", "r²SCAN single point, 2 runs (104 atoms, 18 k-points, spin-polarised): 53 to 56 min each on 16 vCPUs (AMD EPYC).", "Together these used 126 vCPU-hours.", "Its runs, timed or not, include those on the perfect crystal, but not any shared ones behind its elements' energies and its competing phases."]}}